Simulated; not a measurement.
{"series": "Knocking Hf, kicked with any ligands of its own, off a rearranged form of bare monoclinic HfO₂(001), along the normal, after a modification (O replaced by S)", "what_changes": "the coverage, and with it the site", "about": "These values are gathered from the members' own records, and the series may have further members that aren't given here. A pair of members is compared in the methods that have both. The methods disagree on it if two put it in opposite orders, each by more than any stated margin, and it's otherwise too close to tell if one is within that margin. Signs are counted likewise. A percentage is null where the mean size is within the margin. Agreement between methods doesn't show that they're right.", "quantities": [{"quantity": "the least kick that takes it off, in eV", "methods_and_checks": ["Molecular dynamics in r²SCAN in VASP, on few k-points, with each threshold found to within 3%. Where surfaces are compared, each has one site, chosen for its few bonds to the host, and beside a foreign atom if any is. It needn't be the easiest site. A group's atoms all get the same velocity, and the threshold for a recoil of just one of them could be quite different. A sample was searched again in other functionals. Three thresholds in r²SCAN were checked against electron-beam damage. A threshold's largest part is the energy to free an atom, which was checked by 24 elements' cohesive energies, without zero-point or spin–orbit terms. In r²SCAN those are a mean of 0.36 eV (6%) off, and the differences between elements 0.51 eV (25%), of which 94% have the right sign. The three thresholds meet the marks that were set beforehand, and those differences miss theirs, of 20%. Neither check has a surface of this sort, so it's unchecked."], "members": [{"member": "none: Hf from atom 84, with 5 bonds to O", "note": "HfO₂ leaves. Its own record lists doubts.", "r²SCAN": 14.4}, {"member": "1 in the cell, or 0.9 per nm²: Hf from atom 84, with 6 bonds to O and S", "note": "HfO₂ leaves. Its own record lists doubts.", "r²SCAN": 14.8}, {"member": "3 in the cell, or 2.8 per nm²: Hf from atom 87, with 6 bonds to O and S", "note": "HfOS leaves. Its own record lists doubts.", "r²SCAN": 16.4}, {"member": "9 in the cell, or 8.5 per nm²: Hf from atom 81, with 6 bonds to O and S", "note": "HfS₂ leaves. Its own record lists doubts.", "r²SCAN": 13.7}, {"member": "12 in the cell, or 11.4 per nm²: Hf from atom 68, with 7 bonds to O and S", "note": "HfS₂ leaves. It probably has to squeeze past another atom.", "r²SCAN": 20.6}]}, {"quantity": "the frozen removal energy, in eV", "methods_and_checks": ["In VASP, on few k-points. The energy to take the kicked atoms far away with every atom frozen, theirs and the slab's, as single points on the r²SCAN structure. The slab and the free atoms are each neutral, and each the lowest that a few starting spins led to. The other methods start from r²SCAN's electronic states, and only rVV10 has long-range dispersion. Nothing relaxes, so it's more than a desorption energy. It can't be measured."], "members": [{"member": "none: Hf from atom 84, with 5 bonds to O", "note": "Its own record lists doubts.", "r²SCAN": 23.26, "r²SCAN+rVV10": 23.56, "PBEsol": 23.49, "RPBE": 21.19, "HSE06": 23.26}, {"member": "1 in the cell, or 0.9 per nm²: Hf from atom 84, with 6 bonds to O and S", "note": "Its own record lists doubts.", "r²SCAN": 23.19, "r²SCAN+rVV10": 23.5, "PBEsol": 23.46, "RPBE": 21.17, "HSE06": 23.12}, {"member": "3 in the cell, or 2.8 per nm²: Hf from atom 87, with 6 bonds to O and S", "note": "Its own record lists doubts.", "r²SCAN": 21.9, "r²SCAN+rVV10": 22.22, "PBEsol": 22.01, "RPBE": 19.86, "HSE06": 21.95}, {"member": "9 in the cell, or 8.5 per nm²: Hf from atom 81, with 6 bonds to O and S", "note": "Its own record lists doubts.", "r²SCAN": 18.02, "r²SCAN+rVV10": 18.34, "PBEsol": 18.08, "RPBE": 16.14, "HSE06": 18.12}, {"member": "12 in the cell, or 11.4 per nm²: Hf from atom 68, with 7 bonds to O and S", "r²SCAN": 17.71, "r²SCAN+rVV10": 18.05, "PBEsol": 17.85, "RPBE": 15.88, "HSE06": 18.0}], "agreement": {"margin": 0.1, "all methods": {"on_each_member's_sign": {"agree": 5, "disagree": 0}, "on_each_pair's_order": {"agree": 9, "disagree": 0, "too_close_to_tell": 1}}, "r²SCAN+rVV10 against r²SCAN": {"on_each_member's_sign": {"agree": 5, "disagree": 0}, "on_each_pair's_order": {"agree": 9, "disagree": 0, "too_close_to_tell": 1}, "mean_difference": 0.318, "mean_absolute_difference_as_percent_of_the_mean_size": 1.5, "mean_absolute_difference_in_changes_between_members_as_percent_of_their_mean_size": 0.6}, "PBEsol against r²SCAN": {"on_each_member's_sign": {"agree": 5, "disagree": 0}, "on_each_pair's_order": {"agree": 9, "disagree": 0, "too_close_to_tell": 1}, "mean_difference": 0.162, "mean_absolute_difference_as_percent_of_the_mean_size": 0.8, "mean_absolute_difference_in_changes_between_members_as_percent_of_their_mean_size": 3.3}, "RPBE against r²SCAN": {"on_each_member's_sign": {"agree": 5, "disagree": 0}, "on_each_pair's_order": {"agree": 9, "disagree": 0, "too_close_to_tell": 1}, "mean_difference": -1.97, "mean_absolute_difference_as_percent_of_the_mean_size": 9.5, "mean_absolute_difference_in_changes_between_members_as_percent_of_their_mean_size": 3.9}, "HSE06 against r²SCAN": {"on_each_member's_sign": {"agree": 5, "disagree": 0}, "on_each_pair's_order": {"agree": 9, "disagree": 0, "too_close_to_tell": 1}, "mean_difference": 0.074, "mean_absolute_difference_as_percent_of_the_mean_size": 0.5, "mean_absolute_difference_in_changes_between_members_as_percent_of_their_mean_size": 5.0}}}]}